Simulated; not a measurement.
{"formula": "CdPSe2S", "space_group": "C2/m", "property": "effective masses", "method": {"name": "r²SCAN+rVV10 without spin–orbit coupling or phonons, as the bare bands' conductivity masses, averaged over each edge's carriers at 300 K", "program": "The DFT code and BoltzTraP2 26.3.1", "known_error": "In our tests against HSE06 with spin–orbit coupling, r²SCAN's mean masses were 8% off for the electrons of 12 semiconductors and 13% off for the holes of nine, which were mostly too light."}, "notes": ["The layers lie in the ab plane.", "A carrier's mass is the harmonic mean over directions.", "The distance to the next band is the least at one k-point, among the states within 0.1 eV of the edge.", "Coordinates of k are in the reciprocal axes of the conventional cell.", "The remaining notes are on the crystal's structure and ground state.", "The gap in r²SCAN+rVV10 is typically 20 to 30% too narrow, by our tests."], "values": {"electron_mass_mₑ": 0.26, "electron_masses_by_direction_mₑ": {"along b": 0.19, "at 3° from a": 0.2, "at 3° from the normal to the ab plane": 0.83}, "electron_mass_within_layers_mₑ": 0.2, "electron_density_of_states_mass_mₑ": 0.31, "effective_density_of_conduction_states_at_300_K_per_cm3": 4.2e+18, "conduction_bottom_at": "Γ", "distance_to_the_next_conduction_band_eV": 1.04, "hole_mass_mₑ": 0.79, "hole_masses_by_direction_mₑ": {"along b": 0.46, "at 13° from the normal to the bc plane": 0.77, "at 13° from c": 3.1}, "hole_mass_within_layers_mₑ": 0.62, "hole_density_of_states_mass_mₑ": 1.9, "effective_density_of_valence_states_at_300_K_per_cm3": 6.7e+19, "valence_top_at": "near k = (0.31, 1, −0.37)", "distance_to_the_next_valence_band_eV": 0.23}, "structure": {"cell": {"a": 6.35, "b": 11.241, "c": 6.998, "beta": 105.96}, "sites": [["Cd", "4g", 0, 0.1674, 0], ["P", "4i", 0.4573, 0, 0.8326], ["Se", "8j", 0.2398, 0.3398, 0.2669], ["S", "4i", 0.2573, 0, 0.2435]], "relaxed_in": "r²SCAN+rVV10", "starting_structure": "a calculated one, made by putting other elements into a structure from the Materials Project or the Crystallography Open Database and relaxing it with the learned potential PET-OMat"}, "ground_state": {"method": "r²SCAN+rVV10", "program": "dft", "energy_above_hull_meV_per_atom": 1, "magnetic_order": "none"}, "run_times": {"this_property": ["r²SCAN+rVV10 single point with band energies, 5 runs (10 atoms, 36 k-points): from 9 s (bands at 72 k-points) to 27 s (bands at 320 k-points) on 16 vCPUs, summing to 76 s.", "r²SCAN+rVV10 single point with band energies (10 atoms, 36 k-points, bands at 1 k-point): 11 s on 4 vCPUs (Intel Xeon).", "BoltzTraP2, band interpolation and Boltzmann transport (10 atoms, 3 bands, 573 irreducible k-points): 7 s on 4 vCPUs (AMD EPYC).", "Together these used 21 vCPU-minutes."]}}